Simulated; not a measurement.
{"formula": "Au5Ga2Bi2", "space_group": "P-1", "property": "electric field gradients and quadrupole couplings", "method": {"name": "r²SCAN", "program": "dft", "known_error": "These runs use's own PAW data, which differ from the ground state's."}, "notes": ["Spin–orbit coupling is left out, which can move the gradients at and beside Au and Bi. In our tests it moved some heavy elements' by next to nothing, and Bi's in Bi₂Se₃ by over half."], "caution": "Some of these results are doubtful; see the notes after them.", "structure": {"cell": {"a": 4.585, "b": 7.149, "c": 7.419, "alpha": 65.93, "beta": 75.51, "gamma": 72.56}, "sites": [["Au", "1a", 0, 0, 0], ["Au", "2i", 0.192, 0.0481, 0.5909], ["Au", "2i", 0.3881, 0.2924, 0.9312], ["Ga", "2i", 0.3661, 0.9595, 0.2601], ["Bi", "2i", 0.1549, 0.4645, 0.245]], "relaxed_in": "r²SCAN", "starting_structure": "a calculated one from the Alexandria database"}, "values": {"sites": {"Au1": {"Vzz_1e21_V_per_m2": 9.55, "asymmetry": 0.88, "isotope": "197Au", "quadrupole_coupling_size_MHz": 126, "highest_NQR_line_MHz": 70.9}, "Au2": {"Vzz_1e21_V_per_m2": 22.0, "asymmetry": 0.25, "isotope": "197Au", "quadrupole_coupling_size_MHz": 291, "highest_NQR_line_MHz": 147}, "Au3": {"Vzz_1e21_V_per_m2": -5.71, "asymmetry": 0.95, "isotope": "197Au", "quadrupole_coupling_size_MHz": 75.5, "highest_NQR_line_MHz": 43.0}, "Ga": {"Vzz_1e21_V_per_m2": 8.37, "asymmetry": 0.4, "isotope": "69Ga", "quadrupole_coupling_size_MHz": 34.6, "highest_NQR_line_MHz": 17.8}, "Bi": {"Vzz_1e21_V_per_m2": 21.8, "asymmetry": 0.35, "Vzz_axis": "at 60° to its shortest bond (to Au)", "isotope": "209Bi", "quadrupole_coupling_size_MHz": 222, "highest_NQR_line_MHz": 36.7}}}, "ground_state": {"method": "r²SCAN", "program": "dft", "energy_above_hull_meV_per_atom": 80, "magnetic_order": "none"}, "notes_on_the_results": {"notes": ["The gradients are for atoms at rest. Vzz is the tensor's principal value of largest size. A coupling is the size of eQVzz/h, for the isotope's tabulated quadrupole moment Q (Stone, IAEA, INDC(NDS)-0833, 2021, and for Bi arXiv:2503.19488). A site's number counts its element's sites in the structure's order.", "By Löwdin's projections in the DFT code, Bi's p orbital along the axis of Vzz holds 1.00 electrons, and the two across it 1.08 each on average. These counts move charge from anions to cations, so they compare only between sites with like neighbours, and to about 0.03 electron. In our tests an imbalance of under 0.2 electron followed the gradient poorly.", "The gradient at Au1, Au2 and Au3 is less sure than the known error says. Those of linear gold(I) were 11 to 38% too small, and those of square-planar gold(III) up to 1.9 mm/s off, most of all where the measured one is near zero.", "At Au1, Au2, Au3 and Ga, a coarser mesh of k-points may change the gradient by up to a quarter, or by 0.04 × 10²¹ V/m² where it is small.", "Where the asymmetry is near 1, Vzz's sign and axis say little.", "The remaining notes are on the crystal's structure and ground state.", "Started from a learned potential's guess instead, DFT relaxes the crystal into another form, with space group P-1 and 22.47 Å³ per atom, which is 24 meV per atom lower, and which the energy above the hull doesn't count."]}, "run_times": {"this_property": ["r²SCAN single point with electric field gradients (9 atoms, 2,106 k-points): 4.2 min on 16 vCPUs (Intel Xeon).", "r²SCAN single point with electric field gradients on a coarser k-mesh as a check (9 atoms, 864 k-points): 58 s on 16 vCPUs (Intel Xeon).", "r²SCAN single point (9 atoms, 504 k-points): 33 s on 16 vCPUs (AMD EPYC).", "Together these used 91 vCPU-minutes."]}}